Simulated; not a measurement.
{"formula": "MgHg2Se2S", "space_group": "Cmc2_1", "property": "vacancy", "of": {"defect": "Hg vacancy", "charge": 0}, "method": {"name": "r²SCAN+rVV10 supercell, relaxed in a fixed cell", "program": "dft", "known_error": "In 25 pure metals the vacancy's energy was 0.3 eV from the measured one on average and up to 1.1 eV off, and five vacancies other than O's in compounds with a gap were 0.2 to 1.1 eV too low; no alloy or metallic compound was checked, and of magnetic compounds only two oxides, whose O vacancies were 0.3 and 0.9 eV too high."}, "notes": ["It is in a supercell of 72 atoms that repeats every 12.7 Å.", "In the compound the chemical potential of Hg is at most its element's, and wherever it is lower, the vacancy costs less by as much.", "Only the neutral defect was calculated, though in a crystal with a gap a charged one may cost less.", "The values leave out spin–orbit coupling.", "The remaining notes are on the crystal's structure and ground state.", "Without spin–orbit coupling, a narrow gap in r²SCAN+rVV10 of a compound of Sb, Te, Hg or Tl can be too wide as well as too narrow."], "caution": "Some of these results are doubtful; see the notes after them.", "structure": {"cell": {"a": 12.689, "b": 7.304, "c": 6.915}, "sites": [["Mg", "4a", 0, 0.1529, 0], ["Hg", "8b", 0.1619, 0.3232, 0.4789], ["Se", "8b", 0.1591, 0.3288, 0.8652], ["S", "4a", 0, 0.1498, 0.3524]], "relaxed_in": "r²SCAN+rVV10", "starting_structure": "a calculated one from the Alexandria database"}, "values": {"formation_energy_with_its_atom_put_in_its_element_eV": 2.43, "element_as": "solid Hg (space group R-3m)", "change_of_net_moment_muB": 0.0}, "ground_state": {"method": "r²SCAN+rVV10", "program": "dft", "energy_above_hull_meV_per_atom": 85, "magnetic_order": "none"}, "notes_on_the_results": {"notes": ["With no atom moved, it would take 3.15 eV in a run without spin, and perhaps far less with spin.", "Relaxing moves the nearest atoms: 1 S by 0.09 Å inwards; 3 Se by 0.33 to 0.74 Å inwards. The only distance that shortens by 0.4 Å or more, to under 3.6 Å, is Se–Se, from 4.32 to 2.40 Å. One further Hg atom moves by 0.6 Å.", "The crystal's gap in r²SCAN+rVV10 is 0.76 eV, and the vacancy leaves no level deep in it, and no free electrons or holes.", "A learned potential (PET-OMat) gave DFT its first guess, and found no other low minimum by pushing the atoms around this vacancy. Four further starting structures for DFT had a new bond between two of the vacancy's anions. One of those gave the lowest form. Also relaxed: the same site from a starting structure with bonded anions, 0.05 eV higher (its largest move is Se's 1.17 Å and its shortest new contact is Se–Se at 2.42 Å); the same site from its first guess, 0.15 eV higher (its largest move is Se's 0.37 Å); the same site from a starting structure with bonded anions, 0.46 eV higher (its largest move is Mg's 1.56 Å and its shortest new contact is S–Se at 2.26 Å)."]}, "run_times": {"this_property": ["The learned potential PET-OMat, relaxations of a supercell with a vacancy (71 atoms, 1 defect position): 49 s on 16 vCPUs (AMD EPYC).", "r²SCAN+rVV10 relaxation in a fixed cell, 7 runs (8 k-points): from 2.2 min (72 atoms, 7 steps) to 6.9 min (71 atoms, 9 steps) on 16 vCPUs (Intel Xeon), summing to 27 min.", "r²SCAN+rVV10 single point, 15 runs (71 atoms): from 55 s to 5.7 min (both of those: 8 k-points, spin-polarised) on 16 vCPUs, summing to 37 min.", "r²SCAN+rVV10 single point, 2 runs (12 atoms): 20 s (48 k-points) and 23 s (162 k-points) on 4 vCPUs (AMD EPYC).", "Together these used 17 vCPU-hours.", "Its runs, timed or not, include those on the perfect crystal, but not any shared ones behind its element's energy."]}}